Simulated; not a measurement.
{"title": "First ligand exchange, on hydroxylated wurtzite ZnO(10-10), with 3.0 terminal OH, 3.0 bridging OH and 3.0 H₂O per nm²: TiCl₄ binds at O–H and loses Cl as HCl", "sort": "first ligand exchange", "process": "Steps of this sort occur in a precursor's half-cycle of atomic layer deposition. These molecules and this surface are one of many combinations that were calculated for comparison, and need not be a working process.", "equation": "O–H* + TiCl₄ → O–TiCl₃* + HCl", "notation": "A star marks what is bound to the surface.", "surface": "hydroxylated wurtzite ZnO(10-10), with 3.0 terminal OH, 3.0 bridging OH and 3.0 H₂O per nm²", "molecules": ["TiCl₄, titanium tetrachloride", "HCl, hydrogen chloride"], "series": [{"series": "on several surfaces: TiCl₄ binds at X–H and loses Cl as HCl", "what_changes": "the surface", "here": "hydroxylated wurtzite ZnO(10-10), with 3.0 terminal OH, 3.0 bridging OH and 3.0 H₂O per nm²"}, {"series": "on hydroxylated wurtzite ZnO(10-10), with 3.0 terminal OH, 3.0 bridging OH and 3.0 H₂O per nm²: MCl₄ binds at O–H and loses Cl as HCl", "what_changes": "the central atom M", "here": "Ti"}, {"series": "on hydroxylated wurtzite ZnO(10-10), with 3.0 terminal OH, 3.0 bridging OH and 3.0 H₂O per nm²: TiL₄ binds at O–H and loses L as HL", "what_changes": "the ligand L", "here": "Cl"}], "method": {"slab": "The slab was cut from the bulk crystal, with 4 bilayers, of which the lowest 2 are held. Water was partly split on it, at places that were sought with the learned potential PET-MAD and ranked in r²SCAN+rVV10. Its back has the same ending, which is held too. The cell has r²SCAN+rVV10's own lattice constants. For this record DFT relaxed all but the 88 held atoms of the slab's 176 (Zn₆₄H₃₂O₈₀), in a periodic cell of 12.90 by 10.39 Å at 90° (1.34 nm²) that is 30 Å high.", "dft": "Plane-wave PAW DFT in our DFT code, with a cutoff of 540 eV (around which the plane waves fade out), the Γ point alone, Gaussian smearing of 0.01 eV and a dipole correction. Each gas is one molecule in a box, at the same cutoff. Structures were converged on r²SCAN+rVV10's own forces, to 0.03 eV/Å unless a doubt says otherwise, by our optimiser, in which a learned potential only chooses the next point. Each energy is then a single point with a search for lower electronic states, magnetic ones included. The values in HSE06-D3(BJ), rev-vdW-DF2, RPBE and ωB97M-V are such single points on r²SCAN+rVV10's structures, and not those methods' own minima or saddles. RPBE has no dispersion term, so can put a state that dispersion binds, as it does a large adsorbed molecule, far too high.", "search": "Paths were searched with the potential PET-MAD (PET-MAD-S 1.6, learned from r²SCAN without spin), with D3(BJ) added. From 30 choices of reacting atoms it relaxed 218 poses with the bonds half made, tried to climb from 37 of them to saddles, and drove the bonds from 20 other starts, and found 8 paths, repeats included. The choices were of these sorts: at an OH bonded to one Zn, with that group's own hydrogen; at an OH₂ bonded to one Zn, with that group's own hydrogen; at an OH bonded to three Zn, with that group's own hydrogen; at an OH₂ bonded to one Zn, with the proton of a neighbour, an OH bonded to one Zn; at an OH bonded to three Zn, with the proton of a neighbour, an OH bonded to one Zn; at an OH bonded to one Zn, with the proton of a neighbour, an OH bonded to three Zn; at an OH bonded to one Zn, with the proton of a neighbour, an OH₂ bonded to one Zn; at an OH₂ bonded to one Zn, with that group's own hydrogen, from a start that also touches an O atom bonded to three Zn; and 4 more. A second learned potential made 184 further searches for saddles and relaxed 200 poses of the adsorbed gas. 6 of the lowest paths were then tried in DFT. The record gives one that runs downhill from the gas if there is one, and otherwise the lowest, preferring those without side reactions. Each saddle has a negative curvature in DFT, and was followed down on both sides. A lower path, or another reaction altogether, may exist. Any barrier between the gas and the path's start wasn't searched for in DFT.", "zero_point_terms": "They are harmonic, from the vibrations of 9 atoms at and around the reacting bonds, with all the others held. Each is for r²SCAN+rVV10's own states, and needn't suit a method whose value is between others. ", "warnings": "The optimiser's points go through the program's interface for dynamics, which can warn of a trajectory's energy whenever the search jumps to an unrelated structure. A real change of electronic state at a given structure shows against its single point, and is then listed as a doubt."}, "known_errors": ["This sort of step missed our check against measurements. Against 4 measured apparent activation energies, of silanes with silica's OH and of water with Al–CH₃, with zero-point terms added, r²SCAN+rVV10 was off by 0.27 eV on average (31% of their mean size), and too low in 2. On the same structures the error was 0.26 eV (30%) in HSE06-D3(BJ), 0.28 eV (33%) in rev-vdW-DF2, 0.48 eV (56%) in RPBE. Of 5 differences over 0.3 eV between those cases, r²SCAN+rVV10 had the right sign in 3, and was off by 0.45 eV (55%) on average. One reference was measured in supercritical CO₂, and one is our slope through two measured rates. No barrier of a metal precursor, or on a nitride, was checked. As a rough test of energies, one molecule's ligand exchanges in r²SCAN+rVV10 released this share of a whole cycle's measured heat, which includes the film's condensation: 72% for Al₂O₃.", "In 97 random steps of this kind, searched with one potential, a second search with twice the tries found a path more than 0.1 eV lower, or one with no barrier, in 16, where barriers averaged 0.9 eV. Three slower ones hadn't ended, and neither search can find a mechanism that wasn't among its routes.", "On our structures, mostly of non-metals, VASP's single points repeated 133 of r²SCAN+rVV10's barriers to 0.008 eV on average (1% of their mean size), and 159 reaction energies to 0.012 eV (1%). A finer k-mesh moved such values by under 0.01 eV on average (under 1%), and by 0.17 eV at most.", "Energies are electronic ones, extrapolated to no smearing, with no zero-point, thermal or entropy terms and no spin–orbit coupling. They hold for this slab and coverage, and the slab's size wasn't varied for this case."], "doubts": ["Some of these results are doubtful; see the notes after them."], "reacting_bonds": {"site_and_mechanism": "at an OH₂ bonded to one Zn, with that group's own hydrogen", "bonds_to_form": ["H169–Cl178", "Ti177–O162"], "bonds_to_break": ["O162–H169"], "bonds_free_to_break_or_stay": ["Ti177–Cl178"]}, "outcome": "One saddle was found on the path.", "values": [{"quantity": "barrier"}, {"quantity": "saddle's energy from the gas"}, {"quantity": "reverse barrier"}, {"quantity": "largest rise"}, {"quantity": "adsorption energy", "definition": "The energy of the path's start less that of the reactants apart. It's negative where the gas binds. The value includes a change of the surface's own, in which H159–O162 parted. Only places near the reacting sites were searched.", "eV": {"r²SCAN+rVV10": -1.62, "HSE06-D3(BJ)": -1.69, "rev-vdW-DF2": -1.17, "RPBE": 0.15, "ωB97M-V": -1.74}, "agreement": "The slab's 4 methods with dispersion agree on the sign, and span 0.57 eV, or 35% of r²SCAN+rVV10's value. RPBE, without dispersion, has the opposite sign to r²SCAN+rVV10.", "zero_point_term_to_add_eV": {"r²SCAN+rVV10": 0.0}}, {"quantity": "reaction energy", "definition": "The energy of the products apart less that of the reactants apart. It's negative where the step releases energy. The surface after was relaxed from this path's end, and may not be in its lowest form.", "eV": {"r²SCAN+rVV10": -0.97, "HSE06-D3(BJ)": -1.1, "rev-vdW-DF2": -0.64, "RPBE": 0.21, "ωB97M-V": -1.2}, "agreement": "The slab's 4 methods with dispersion agree on the sign, and span 0.56 eV, or 58% of r²SCAN+rVV10's value. RPBE, without dispersion, has the opposite sign to r²SCAN+rVV10.", "zero_point_term_to_add_eV": {"r²SCAN+rVV10": -0.14}}, {"quantity": "reaction energy before anything leaves", "definition": "The energy of the path's end less that of the reactants apart.", "eV": {"r²SCAN+rVV10": -1.46, "HSE06-D3(BJ)": -1.55, "rev-vdW-DF2": -1.04, "RPBE": 0.31, "ωB97M-V": -1.56}, "agreement": "The slab's 4 methods with dispersion agree on the sign, and span 0.52 eV, or 36% of r²SCAN+rVV10's value. RPBE, without dispersion, has the opposite sign to r²SCAN+rVV10.", "zero_point_term_to_add_eV": {"r²SCAN+rVV10": -0.1}}, {"quantity": "desorption energy of what leaves", "definition": "The energy of the products apart less that of the path's end. It includes the surface's relaxation afterwards, and no barrier to it was searched for.", "eV": {"r²SCAN+rVV10": 0.49, "HSE06-D3(BJ)": 0.45, "rev-vdW-DF2": 0.4, "RPBE": -0.09, "ωB97M-V": 0.36}, "agreement": "The slab's 4 methods with dispersion agree on the sign, and span 0.13 eV, or 27% of r²SCAN+rVV10's value. RPBE, without dispersion, has the opposite sign to r²SCAN+rVV10.", "zero_point_term_to_add_eV": {"r²SCAN+rVV10": -0.04}}], "states": {"about": "All of these are r²SCAN+rVV10's, unless a key names another method. An atom's number is its place in the cell, and a bonded neighbour is any atom within about 1.3 times the sum of the covalent radii, which at a saddle can be a mere contact. Energies count from the surface before the step, with any arriving gas far away. An imaginary wavenumber is from DFT's curvature along a direction that the optimiser's model gave, so its size is a lower limit. Stiff vibrations are the harmonic ones above 1300 cm⁻¹, of the atoms around the reacting bonds alone. A slab's gap and edges are those of the whole thin slab at its k-points, surface states and underside included, so they aren't the material's own. Where a molecule has no bound empty level, its LUMO is a state of its box. The dipole is the whole cell's, and is positive where its positive end is on top.", "in_order": [{"state": "the surface before the step", "is": "a minimum", "lengths_Å": {"O162–H169": 1.0}, "stiff_vibrations_per_cm": [1696, 3005, 3069], "bonded_neighbours_Å": {"O162": "H169 1.00, H159 1.00, Zn141 2.02", "H169": "O162 1.00"}, "bader_charges_e": {"O162": -1.26, "H169": 0.64}, "gap_eV": {"r²SCAN+rVV10": 1.8, "HSE06-D3(BJ)": 3.14}, "band_edges_from_the_vacuum_eV": {"r²SCAN+rVV10": {"highest_filled": -5.87, "lowest_empty": -4.07}, "HSE06-D3(BJ)": {"highest_filled": -6.81, "lowest_empty": -3.67}}, "dipole_e_Å": -0.04}, {"state": "the arriving gas", "is": "a molecule of TiCl₄", "lengths_Å": {"Ti177–Cl178": 2.17}, "bonded_neighbours_Å": {"Ti177": "Cl181 2.17, Cl178 2.17, Cl179 2.17, Cl180 2.17", "Cl178": "Ti177 2.17"}, "bader_charges_e": {"Ti177": 2.03, "Cl178": -0.51}, "homo_lumo_gap_eV": {"r²SCAN+rVV10": 4.07, "HSE06-D3(BJ)": 5.11}}, {"state": "the path's start", "is": "a minimum", "energy_eV": -1.62, "lengths_Å": {"H169–Cl178": 3.29, "Ti177–O162": 2.12, "O162–H169": 0.97, "Ti177–Cl178": 2.32}, "stiff_vibrations_per_cm": [3143, 3730], "bonded_neighbours_Å": {"O162": "H169 0.97, Zn141 1.96, Ti177 2.12", "H169": "O162 0.97", "Ti177": "O164 2.11, O162 2.12, Cl180 2.23, Cl181 2.27, Cl178 2.32, Cl179 2.37", "Cl178": "Ti177 2.32"}, "bader_charges_e": {"O162": -1.25, "H169": 0.58, "Ti177": 2.19, "Cl178": -0.61, "sum over the atoms from the gas": -0.19}, "gap_eV": {"r²SCAN+rVV10": 1.83, "HSE06-D3(BJ)": 3.16}, "dipole_e_Å": -1.09, "other_bonds_since_the_reactants": "O146–H159 and O164–Ti177 formed, and H159–O162 parted"}, {"state": "the saddle", "is": "a saddle", "energy_eV": -0.72, "lengths_Å": {"H169–Cl178": 1.39, "Ti177–O162": 1.8, "O162–H169": 1.47, "Ti177–Cl178": 2.9}, "angles_deg": {"O162–H169–Cl178": 157, "Ti177–Cl178–H169": 48, "H169–O162–Ti177": 85, "Cl178–Ti177–O162": 69}, "imaginary_wavenumber_per_cm": 216, "stiff_vibrations_per_cm": [1596, 3452], "bonded_neighbours_Å": {"O162": "Ti177 1.80, Zn141 1.92", "H169": "Cl178 1.39", "Ti177": "O162 1.80, O164 2.13, Cl181 2.25, Cl179 2.29, Cl180 2.30, Cl178 2.90", "Cl178": "H169 1.39, Ti177 2.90"}, "bader_charges_e": {"O162": -1.15, "H169": 0.43, "Ti177": 2.17, "Cl178": -0.5}, "gap_eV": {"r²SCAN+rVV10": 1.82, "HSE06-D3(BJ)": 2.85}, "dipole_e_Å": -1.32, "other_bonds_since_the_reactants": "O146–H159 and O164–Ti177 formed, and H159–O162 parted"}, {"state": "the path's end", "is": "a minimum", "energy_eV": -1.46, "lengths_Å": {"H169–Cl178": 1.35, "Ti177–O162": 1.73, "O162–H169": 1.58, "Ti177–Cl178": 3.98}, "stiff_vibrations_per_cm": [1990, 3373], "bonded_neighbours_Å": {"O162": "Ti177 1.73, Zn141 1.95", "H169": "Cl178 1.35", "Ti177": "O162 1.73, O164 2.06, Cl181 2.22, Cl180 2.31, Cl179 2.40", "Cl178": "H169 1.35"}, "bader_charges_e": {"O162": -1.1, "H169": 0.43, "Ti177": 2.15, "Cl178": -0.47}, "gap_eV": {"r²SCAN+rVV10": 1.82, "HSE06-D3(BJ)": 3.01}, "dipole_e_Å": -1.09, "other_bonds_since_the_reactants": "O146–H159 and O164–Ti177 formed, and H159–O162 parted"}, {"state": "the surface after the step", "is": "a minimum", "lengths_Å": {"Ti177–O162": 1.71}, "stiff_vibrations_per_cm": [3315], "bonded_neighbours_Å": {"O162": "Ti177 1.71, Zn141 1.94", "Ti177": "O162 1.71, O164 2.09, Cl181 2.24, Cl180 2.32, Cl179 2.38"}, "bader_charges_e": {"O162": -1.09, "Ti177": 2.15}, "gap_eV": {"r²SCAN+rVV10": 1.82, "HSE06-D3(BJ)": 2.9}, "band_edges_from_the_vacuum_eV": {"r²SCAN+rVV10": {"highest_filled": -7.18, "lowest_empty": -5.36}, "HSE06-D3(BJ)": {"highest_filled": -7.88, "lowest_empty": -4.99}}, "dipole_e_Å": -1.02, "other_bonds_since_the_reactants": "O146–H159 and O164–Ti177 formed, and H159–O162 parted"}, {"state": "the leaving gas", "is": "a molecule of HCl", "lengths_Å": {"H169–Cl178": 1.28}, "stiff_vibrations_per_cm": [2969], "bonded_neighbours_Å": {"H169": "Cl178 1.28", "Cl178": "H169 1.28"}, "bader_charges_e": {"H169": 0.29, "Cl178": -0.29}, "homo_lumo_gap_eV": {"r²SCAN+rVV10": 7.77, "HSE06-D3(BJ)": 8.29}}]}, "structures": {"about": "Positions in Å of the reacting groups and the atoms that hold them, with the vacuum along +z. The slab is periodic in its plane, so two bonded atoms may be printed a cell apart. The minima and saddles are r²SCAN+rVV10's.", "the path's start": "Zn141 4.80 7.84 17.76; O162 4.69 6.56 19.24; O164 1.74 6.58 19.36; H169 5.51 6.57 19.76; Ti177 3.28 6.57 20.81; Cl178 3.27 8.87 20.50; Cl179 3.26 4.23 20.46; Cl180 1.72 6.53 22.40; Cl181 5.10 6.54 22.16", "the saddle": "Zn141 4.80 7.83 17.71; O162 4.39 7.06 19.43; O164 1.75 6.65 19.44; H169 4.12 8.35 20.06; Ti177 3.40 6.36 20.76; Cl178 3.47 9.26 20.90; Cl179 3.41 4.12 20.32; Cl180 1.71 6.55 22.31; Cl181 5.06 6.32 22.28", "the path's end": "Zn141 4.82 7.87 17.70; O162 4.60 7.13 19.50; O164 1.59 6.64 19.39; H169 5.67 8.07 20.17; Ti177 3.27 6.82 20.55; Cl178 6.66 8.91 20.56; Cl179 3.27 4.42 20.32; Cl180 2.46 8.96 20.88; Cl181 4.09 6.66 22.61"}, "notes_on_the_results": {"doubts": ["Off the path, the search met a minimum at -1.97 eV in r²SCAN+rVV10, in which bonds have already changed (O164–H169 formed, and O162–H169 parted). So there may be an easier way, and no value counts from it.", "By the path's start, H159–O162 parted too. The equation doesn't show that, and the energies include it."]}, "run_times": ["search for the step's paths with the learned potential PET-MAD and D3(BJ) (181 atoms): 8,259 s on 16 vCPUs (AMD EPYC).", "first guesses at the step's saddles with the learned potential PET-MAD and D3(BJ) (181 atoms): 873 s on 16 vCPUs (AMD EPYC).", "searches for saddles and their ends with a learned potential, and not DFT, 3 runs (181 atoms): 54 to 452 s each on one shared H100.", "turning groups about their bonds, with no energies: 3 s on 4 vCPUs (AMD EPYC).", "relaxations with a learned potential, and not DFT, 2 runs (179 to 181 atoms): 37 to 47 s each on one shared H100.", "checks of the proposed structures with the learned potential PET-MAD and D3(BJ), 2 runs (181 atoms): 46 to 3,236 s each on 8 vCPUs (Intel Xeon).", "r²SCAN+rVV10 relaxation in our DFT code, with the learned potential PET-MAD choosing the steps, 10 runs (176 to 181 atoms): 45 to 203 s each on 16 vCPUs (AMD EPYC, Intel Xeon).", "r²SCAN+rVV10 single point in our DFT code, with a search for lower electronic states, 13 runs (176 to 181 atoms): 79 to 1,349 s each on 16 vCPUs (AMD EPYC, Intel Xeon).", "r²SCAN+rVV10 relaxation of a molecule in our DFT code, with the learned potential PET-MAD choosing the steps, 2 runs (2 to 5 atoms): 15 to 19 s each on 8 vCPUs (AMD EPYC).", "r²SCAN+rVV10 single point of a molecule in our DFT code, with a search for lower electronic states, 2 runs (2 to 5 atoms): 19 to 27 s each on 8 vCPUs (AMD EPYC, AMD EPYC 9755).", "r²SCAN+rVV10 search for saddles and their ends in our DFT code, with the learned potential PET-MAD choosing the steps (181 atoms): 1,511 s on 16 vCPUs (AMD EPYC).", "search for the lowest product with the learned potential PET-MAD and D3(BJ) (181 atoms): 1,067 s on 16 vCPUs (AMD EPYC).", "rev-vdW-DF2 single point of a molecule in our DFT code, with a search for lower electronic states, 2 runs (2 to 5 atoms): 17 to 35 s each on 8 vCPUs (AMD EPYC, Intel Xeon).", "RPBE single point of a molecule in our DFT code, with a search for lower electronic states, 2 runs (2 to 5 atoms): 7 to 23 s each on 8 vCPUs (AMD EPYC, Intel Xeon).", "HSE06-D3(BJ) single point of a molecule in our DFT code, with a search for lower electronic states, 2 runs (2 to 5 atoms): 30 to 38 s each on 8 vCPUs (AMD EPYC, Intel Xeon).", "ωB97M-V single point of a molecule in our DFT code, with a search for lower electronic states, 2 runs (2 to 5 atoms): 73 to 98 s each on 8 vCPUs (AMD EPYC, Intel Xeon).", "rev-vdW-DF2 single point in our DFT code, with a search for lower electronic states, 2 runs (176 to 181 atoms): 74 to 78 s each on 16 vCPUs (AMD EPYC).", "RPBE single point in our DFT code, with a search for lower electronic states, 2 runs (176 to 181 atoms): 48 to 50 s each on 16 vCPUs (AMD EPYC, Intel Xeon).", "HSE06-D3(BJ) single point in our DFT code, with a search for lower electronic states, 2 runs (176 to 181 atoms): 21 to 34 s each on one H100.", "ωB97M-V single point in our DFT code, with a search for lower electronic states, 2 runs (176 to 181 atoms): 37 to 55 s each on one H100.", "rev-vdW-DF2 single points on 4 structures in our DFT code, with a search for lower electronic states (181 atoms): 1,085 s on 16 vCPUs (Intel Xeon).", "RPBE single points on 4 structures in our DFT code, with a search for lower electronic states (181 atoms): 306 s on 16 vCPUs (Intel Xeon).", "HSE06-D3(BJ) single points on 4 structures in our DFT code, with a search for lower electronic states (181 atoms): 68 s on one H100.", "ωB97M-V single points on 4 structures in our DFT code, with a search for lower electronic states (181 atoms): 227 s on one H100.", "r²SCAN+rVV10 force constants by finite differences in our DFT code, 6 runs (176 to 181 atoms): 461 to 1,076 s each on 16 vCPUs (AMD EPYC, Intel Xeon).", "r²SCAN+rVV10 force constants by finite differences in our DFT code, 2 runs (2 to 5 atoms): 88 to 121 s each on 8 vCPUs (AMD EPYC, Intel Xeon)."]}